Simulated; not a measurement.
{"subject": "Segregation of S to the coincidence interface of Ru(0001) with Al-terminated α-Al2O3(0001)", "series": ["Guests at the coincidence interface of Ru(0001) with Al-terminated α-Al2O3(0001), in which the guest changes", "S at the interfaces of Ru (hcp), in which the other material or the faces that meet changes"], "method": "Plane-wave PAW r²SCAN, at a cutoff of 540 eV, with no spin–orbit coupling, zero-point energy or entropy. The periodic cell has 164 sites and one guest for every 0.76 nm² of the interface, 9.4 Å from its images. Its size is fixed, and its second interface, whose atoms are held, is 14.9 Å away across the Ru. The learned potential PET-MAD proposed forms at the interface from 46 starts. r²SCAN relaxed 5 of those forms, mostly the likeliest to be lowest. The perfect crystal, in a cell of 96 sites, was searched likewise. The starts had the guest both on sites and in holes, and an atom that it replaces goes to the perfect crystal. A guest beside a vacancy wasn't tried, and a large one may lie lower there. Nor was it tried on the sites of the Al2O3 or inside that, where it may lie lower. Relaxations ran to 0.015 eV/Å, looser than the program's default, on 6 k-points with a Gaussian smearing of 0.25 eV. Each energy is a single point on 31 k-points, at a smearing of 0.15 eV, with a search for lower electronic states, extrapolated to no smearing. In those the program solves a few k-points and interpolates to the rest, which isn't its default, and the search's trials take a coarser mesh. The other cells' meshes are about as dense. The other methods are such single points on r²SCAN's lowest structures, scaled to their own volume of Ru: PBEsol (510 eV, lengths × 0.9954) and RPBE (510 eV, lengths × 1.0116). Neighbours are an element's atoms up to 1.25 times as far as its nearest. A Bader charge is left out where the program warned that the basins are ill-defined. A segregation energy is a form's energy less that of the guest's lowest form in the perfect crystal, so a negative one means that the interface binds it. Whether the guest would dissolve or precipitate isn't tested.", "known_errors": "In our tests on 6 cases at interfaces, twice the area moved the lowest segregation energy by 0.04 eV on average (8% of the mean size, and at most 0.11 eV), and the change in the work of separation by 0.07 eV on average (8% of the mean size, and at most 0.18 eV). Harder searches on other potentials found a form over 0.05 eV lower, in the bulk or at the interface, in none of 20 random cases, and on the faces in 4 of 20. None of those tests had a compound wire or SiO2. ", "lab_check": "Too few measurements could be compared to pass or fail our segregation energies at interfaces. Against the only one, a loosely measured enthalpy at Al's interface with Al₂O₃, r²SCAN bound the guest too weakly, by 57% of the measured size.", "clean_interface": {"method": "r²SCAN", "surface_cells_of_wire_and_partner": [3, 1], "angle_between_their_shortest_lattice_vectors_deg": 30.0, "wire_strain_percent": 0, "partner_principal_strains_percent": [-1.6, -1.6], "wire_thickness_A": 14.9, "partner_thickness_A": 9.7, "wire_atoms_in_a_full_layer": 12, "wire_atoms_added_at_the_interface": 0, "wires_outer_layers": [{"atoms": 12, "spacing_from_the_partners_first_layer_A": 1.98}], "pairs_across_the_interface": {"Ru-Al": {"shortest_A": 2.57, "within_3.2_A": {"pairs_per_nm2": 15.8, "mean_A": 2.57}}, "Ru-O": {"shortest_A": 2.3, "within_2.54_A": {"pairs_per_nm2": 15.8, "mean_A": 2.3}}}, "work_of_separation_J_m2": 1.55, "work_of_parting_one_layer_within_the_wire_J_m2": 6.49, "found_by": "learned potentials' searches over translations and the number of the wire's atoms, with the lowest forms relaxed in r²SCAN. The orientation and termination were chosen, and the interface was kept sharp.", "works_between_the_materials": "They're of this form in a slab with the oxide's far face bare, since a second interface raises them."}, "doubts": ["Some of these results are doubtful; see the notes after them."], "in_the_perfect_crystal": [{"form": "in place of Ru", "r²SCAN": {"site_without_the_guest": {"neighbours": "12 Ru at a mean 2.67 Å", "Voronoi_volume_A3": 13.5}, "guest_off_that_site_A": 0.47, "guest_to_neighbours_A": {"Ru": [2.36, 2.37, 2.53, 2.53, 2.54, 2.54, 2.8, 2.81]}, "guest_Voronoi_volume_A3": 13.7, "largest_move_of_the_host_A": 0.06, "guest_Bader_charge_e": -0.56}}], "at_the_interface": [{"form": "in place of Ru, 1.0 Å from the plane", "such_places_per_nm2": 15.79, "r²SCAN": {"site_without_the_guest": {"neighbours": "1 O at a mean 2.30 Å, 9 Ru at a mean 2.66 Å and 1 Al at a mean 2.57 Å", "Voronoi_volume_A3": 13.2}, "guest_off_that_site_A": 0.36, "guest_to_neighbours_A": {"Ru": [2.34, 2.35, 2.43, 2.6, 2.61, 2.67, 2.67], "Al": [2.77], "O": [2.8]}, "guest_Voronoi_volume_A3": 13.5, "largest_move_of_the_host_A": 0.16}}, {"form": "in place of Ru, 3.0 Å from the plane", "such_places_per_nm2": 5.26, "r²SCAN": {"site_without_the_guest": {"neighbours": "12 Ru at a mean 2.66 Å", "Voronoi_volume_A3": 13.4}, "guest_off_that_site_A": 0.51, "guest_to_neighbours_A": {"Ru": [2.29, 2.29, 2.29, 2.78, 2.78, 2.78, 2.78, 2.79, 2.79]}, "guest_Voronoi_volume_A3": 13.7, "largest_move_of_the_host_A": 0.06, "segregation_energy_eV": -0.22}}, {"form": "in place of Ru, 3.0 Å from the plane", "such_places_per_nm2": 5.26, "r²SCAN": {"site_without_the_guest": {"neighbours": "12 Ru at a mean 2.65 Å", "Voronoi_volume_A3": 13.2}, "guest_off_that_site_A": 0.45, "guest_to_neighbours_A": {"Ru": [2.27, 2.27, 2.27, 2.76, 2.77, 2.77, 2.77, 2.77, 2.78]}, "guest_Voronoi_volume_A3": 13.4, "largest_move_of_the_host_A": 0.06, "guest_Bader_charge_e": -0.44, "segregation_energy_eV": -0.1}}, {"form": "in place of Ru, 3.0 Å from the plane", "such_places_per_nm2": 5.26, "r²SCAN": {"site_without_the_guest": {"neighbours": "12 Ru at a mean 2.65 Å", "Voronoi_volume_A3": 13.2}, "guest_off_that_site_A": 0.47, "guest_to_neighbours_A": {"Ru": [2.26, 2.27, 2.27, 2.77, 2.77, 2.77, 2.77, 2.77, 2.77]}, "guest_Voronoi_volume_A3": 13.4, "largest_move_of_the_host_A": 0.07, "guest_Bader_charge_e": -0.44, "segregation_energy_eV": -0.08}}], "cohesion": {"method": "The cell is parted between its two materials by 13 Å of vacuum, with a dipole correction, and relaxed. The change in the work of separation is the guest's energy on the faces less that in its lowest form at the interface (Rice and Wang's measure), so a positive one strengthens it and a negative one embrittles it. This is ideal brittle parting, with no plasticity, and it matters only as far as the guest gathers there. r²SCAN relaxed 3 of the potential's forms on the faces. The two materials stay joined at the cell's second interface.", "lab_check": "This sort missed its lab check, of the sign of a guest's effect on adhesion. With the guest in the lowest form that counted on either face, r²SCAN (in some cases r²SCAN+rVV10) had the right sign in 12 of 13 cases where it lowers a measured adhesion, and in 6 of 11 where it raises one (3 of 11 before we found values on oxides' faces unsound, and stopped counting them). With the guest kept on the wire's face those were 9 of 13 and 9 of 11. Most of the measurements are loose, and a bare face can be far more reactive than a real one.", "with_the_guest_on_the_face_of_the_wire": {"form": "added, 1.6 Å beyond the outermost plane of the face of Ru", "r²SCAN": {"guest_to_neighbours_A": {"Ru": [2.3, 2.3, 2.3]}, "largest_move_of_the_host_A": 0.13, "guest_Bader_charge_e": -0.51, "change_in_work_function_eV": 0.08, "segregation_energy_eV": -4.78}, "change_in_work_of_separation_eV_per_guest": {"r²SCAN": -3.05, "PBEsol": -2.81, "RPBE": -2.86}, "at_this_coverage": {"r²SCAN": {"J_m2": -0.64, "percent_of_the_clean_work": -41.5}}, "agreement": "The methods agree on the sign. In r²SCAN, PBEsol and RPBE it lowers the work of this parting, which may not be the easiest. They span 0.24 eV, or 8% of the largest."}, "with_the_guest_on_the_face_of_the_other_material": "No value is given. In this cell a guest there can trade electrons with the wire, through the second interface, which it couldn't once they were parted. "}, "structure": {"about": "The lowest form at the interface, relaxed in r²SCAN, in Å, from the guest outwards. The interface is normal to z.", "cell": [[8.113, 4.684, 0.0], [-8.113, 4.684, 0.0], [0.0, 0.0, 24.559]], "atoms": "S 0.00 0.00 0.00; Ru 1.24 0.88 -1.78; Ru -0.15 -1.52 -1.78; Ru -1.52 0.87 -1.69; Ru 1.16 -2.30 0.35; Ru 2.58 0.13 0.35; Ru 1.12 2.39 0.35; Ru -1.51 -2.18 0.36; Al -1.43 0.81 2.23; O -0.08 -0.02 2.80; Ru -1.54 2.54 0.35; Ru -2.98 0.05 0.35; Ru 2.55 -1.48 -1.70; Ru -0.16 3.21 -1.70; Ru -2.86 -1.47 -1.70; O 1.07 -2.30 2.64; O -1.47 -2.14 2.64; O 2.58 0.20 2.64; O 1.07 2.37 2.64; Al 2.56 -1.49 2.37; Ru -0.16 0.08 -3.85; O -1.46 2.50 2.63; Al 1.20 0.85 3.66; O -2.95 0.04 2.63; Al -0.15 -1.47 3.93; Ru 3.90 0.87 -1.72; Ru 1.19 -3.82 -1.72; Ru 2.54 3.20 -1.70; Ru 3.94 -2.29 0.33; Ru 3.96 2.38 0.35; Ru -4.22 0.87 -1.72; Ru 2.57 0.07 -3.87; Ru 1.22 -2.27 -3.87; Al 2.55 3.19 2.34; Ru 1.20 2.44 -3.87; Ru -1.52 -2.27 -3.87; Ru -1.50 2.42 -3.85; Ru -2.85 0.07 -3.85; Al -2.84 -1.48 3.63; O 1.24 -0.61 4.84; Al -0.14 3.18 3.90; O -0.05 1.60 4.85; O -1.61 -0.77 4.85; Ru 5.18 0.07 0.34; O 4.01 2.32 2.63; O 4.01 -2.37 2.63; Al 1.21 -3.83 3.63; Al 3.91 0.85 3.89; Ru -5.59 0.15 0.34; O 2.48 1.60 4.80; Ru 5.25 -1.47 -1.72; O -0.07 -3.11 4.80; Al -4.19 0.85 3.88; O 5.14 0.03 2.63; O -2.83 1.73 4.80; Ru 3.90 -2.26 -3.85; Ru 3.90 2.43 -3.85; Al -1.49 0.86 5.75; O -5.52 0.20 2.63; Ru -0.15 -1.48 -5.99; Ru 1.20 0.86 -5.99; O 2.48 -3.08 4.79; Ru -1.50 0.86 -5.99; O 3.99 -0.77 4.79; O -2.83 -2.96 4.79; O -4.13 -0.76 4.78; Al 1.21 0.85 6.26; Al 2.57 -1.49 5.76; Ru 5.26 0.08 -3.85; Al 5.28 -1.50 3.62; Ru 2.56 -1.48 -5.99; Ru -5.56 0.07 -3.85; Ru -0.15 3.20 -5.98; Ru -2.85 -1.48 -5.99; Ru 6.61 0.87 -1.70; Al -2.84 -1.48 6.25; O -0.25 0.11 7.02; Al 2.57 3.20 5.75; Al 6.62 0.86 2.34; Ru 3.91 0.86 -5.99; Ru 1.20 -3.83 -5.99; Ru 2.56 3.20 -5.99; Ru -4.20 0.86 -5.98; Al 1.21 -3.83 6.24; O 1.30 -2.20 7.01; O 2.59 -0.03 7.01; O -1.48 2.31 7.01; O -2.77 0.15 7.01; O -1.47 -2.39 7.01; O 1.30 2.49 7.01; Ru 8.02 0.04 0.35; Ru 5.26 -1.48 -5.99; Ru -0.15 0.08 -8.12; O 6.53 -0.75 4.78; Al -0.14 -1.49 8.08; O 3.81 -2.23 7.01; Al 5.27 -1.49 6.24; O 3.81 2.46 7.00; O -6.89 -0.61 4.79; O 8.06 -0.02 2.64; Al -1.50 0.85 8.33; Ru 2.56 0.07 -8.13; Ru 1.20 -2.26 -8.13; Ru 1.20 2.42 -8.13; Ru -1.50 -2.27 -8.13; Ru -1.50 2.42 -8.13; Ru -2.85 0.08 -8.13; Al -0.14 3.20 8.08; Al 6.62 0.85 5.75; O 5.35 0.14 7.00; Ru 7.96 0.08 -3.85; Al 2.56 -1.49 8.33; O -5.53 -0.03 7.00; Ru 6.61 0.86 -5.99; Al 3.91 0.85 8.08; Al -4.20 0.85 8.08; O 1.17 -0.76 9.18; Al 2.56 3.20 8.33; Ru 3.91 -2.27 -8.13; O -1.43 -0.71 9.18; O -0.17 1.70 9.18; Ru 3.91 2.42 -8.13; O -0.17 -2.99 9.18; Ru 5.26 0.08 -8.13; O 2.63 1.63 9.18; O -2.89 1.58 9.18; Ru -5.56 0.08 -8.13; Al 1.21 0.85 9.79; O 3.88 -0.65 9.18; O 2.63 -3.06 9.18; O 1.17 3.92 9.18; O -4.23 -0.65 9.18; Al -2.85 -1.49 9.79; Ru -0.15 -1.48 -10.25; Ru 1.20 0.86 -10.28; Ru -1.50 0.86 -10.25; O 7.86 0.11 7.00; Al 1.21 -3.83 9.79; Ru 2.56 -1.49 -10.25; Al 6.62 0.85 8.33; O 5.22 1.58 9.18; Ru -0.15 3.20 -10.25; Ru -2.85 -1.49 -10.28; Ru 3.91 0.86 -10.25; Ru 1.21 -3.83 -10.28; Ru 2.56 3.20 -10.25; Ru -4.20 0.86 -10.25; Al 5.26 -1.49 9.79; O 6.68 -0.71 9.18; Ru 7.96 0.07 -8.13; Ru 5.26 -1.49 -10.28; Ru 6.62 0.86 -10.25; Ru -0.15 0.07 12.25; Ru 1.21 -2.26 12.25; Ru 2.57 0.07 12.25; Ru 1.21 2.42 12.25; Ru -1.49 -2.27 12.25; Ru -1.49 2.41 12.25; Ru -2.85 0.08 12.25; Ru 3.91 -2.27 12.25; Ru 3.91 2.41 12.25; Ru 5.26 0.08 12.25; Ru -5.55 0.07 12.25; Ru 7.96 0.07 12.25"}, "notes_on_the_results": {"doubts": ["Some forms at the interface were set aside, since their host stayed below the clean cell's energy without the guest. So that cell isn't its own lowest form."]}, "run_times": ["relaxations with the learned potential PET-MAD, which propose the guest's sites, 3 runs (96 to 164 atoms): 98 to 375 s each on 16 vCPUs (AMD EPYC).", "r²SCAN relaxation, 11 runs (96 to 165 atoms): 108 to 2,091 s each on 8 vCPUs (AMD EPYC, Intel Xeon).", "r²SCAN single point, with a search for lower electronic states, in the DFT code, 3 runs (96 to 164 atoms): 428 to 854 s each on 16 vCPUs (AMD EPYC, Intel Xeon).", "PBEsol stresses of the perfect crystal, for its lattice, in the DFT code (2 atoms): 13 s on 16 vCPUs (AMD EPYC).", "PBEsol single point, with a search for lower electronic states, in the DFT code, 2 runs (96 atoms): 361 to 543 s each on 8 vCPUs (AMD EPYC).", "RPBE stresses of the perfect crystal, for its lattice, in the DFT code (2 atoms): 13 s on 16 vCPUs (AMD EPYC).", "RPBE single point, with a search for lower electronic states, in the DFT code, 2 runs (96 atoms): 391 to 585 s each on 8 vCPUs (AMD EPYC).", "r²SCAN single point, with a search for lower electronic states, in the DFT code, 6 runs (164 to 165 atoms): 53 to 87 s each on one H100.", "PBEsol single point, with a search for lower electronic states, in the DFT code (164 atoms): 440 s on 16 vCPUs (AMD EPYC).", "PBEsol single point, with a search for lower electronic states, in the DFT code, 2 runs (164 atoms): 27 to 37 s each on one H200.", "RPBE single point, with a search for lower electronic states, in the DFT code (164 atoms): 966 s on 16 vCPUs (Intel Xeon).", "RPBE single point, with a search for lower electronic states, in the DFT code, 2 runs (164 atoms): 28 to 42 s each on one H200.", "r²SCAN relaxation (164 atoms): 19 s on one H200.", "r²SCAN relaxation, 4 runs (164 to 165 atoms): 17 to 41 s each on one H100.", "r²SCAN single point, with a search for lower electronic states, in the DFT code (164 atoms): 70 s on one H200.", "PBEsol single point, with a search for lower electronic states, in the DFT code, 2 runs (164 to 165 atoms): 42 to 52 s each on one H100.", "RPBE single point, with a search for lower electronic states, in the DFT code, 2 runs (164 to 165 atoms): 40 to 47 s each on one H100."]}